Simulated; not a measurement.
{"formula": "CaV2O6", "space_group": "C2/m", "property": "an insulator's quasiparticle gap, as photoemission measures it", "method": {"name": "G₀W₀, starting from the crystal as relaxed in r²SCAN", "program": "dft", "settings": {"start": "r²SCAN"}, "as_run": ["G₀W₀ from r²SCAN, by the DFT code, on the structure that r²SCAN relaxed in the DFT code, with the screening's full dependence on frequency and without spin–orbit coupling or phonons."], "by_quantity": ["band gap, least direct gap: G₀W₀ from r²SCAN"], "in_general": "One step of many-body perturbation theory corrects a starting functional's band edges for screened exchange and correlation. Excitons, phonons and spin–orbit coupling, which usually lower absorption edges, are left out. Started from r²SCAN it averaged 0.1 eV above 24 simple solids' measured gaps, and started from HSE06 0.3, scattering by 0.2. Those tests extrapolated the basis, where this calculation takes the DFT code's correction for it, and their errors needn't hold where compact d or f levels form a band edge. The DFT code calculates the quasiparticle levels. Our own scripts extrapolate them in k-points, apply the DFT code's correction for the incomplete basis, interpolate the corrections onto the crystal's denser bands, and for heavy atoms may estimate spin–orbit coupling from its effect in r²SCAN."}, "notes": ["G₀W₀ from r²SCAN, by the DFT code, on the structure that r²SCAN relaxed in the DFT code, with the screening's full dependence on frequency and without spin–orbit coupling or phonons."], "caution": "Some of these results are doubtful; see the notes after them.", "values": {"band_gap_by_G₀W₀_from_r²SCAN_in_eV": 4.88, "least_direct_gap_by_G₀W₀_from_r²SCAN_in_eV": 4.97, "excess_of_the_least_direct_gap_over_the_band_gap_by_G₀W₀_from_r²SCAN_in_eV": 0.09}, "structure": {"cell": {"a": 10.114, "b": 3.636, "c": 7.131, "beta": 103.5}, "sites": [["Ca", "2a", 0, 0, 0], ["V", "4i", 0.2362, 0, 0.6712], ["O", "4i", 0.0902, 0, 0.7284], ["O", "4i", 0.246, 0, 0.3964], ["O", "4i", 0.3601, 0, 0.874]], "relaxed_in": "r²SCAN", "starting_structure": "a calculated one from the Materials Project"}, "notes_on_the_results": {"notes": ["Band gap by G₀W₀: 4.88 eV, indirect, from the zone-boundary point k = (1, 0, 0) to the zone-boundary point k = (0.5, 0.5, 0). The least direct gap is 4.97 eV, at the zone-boundary point k = (1, 0, 0). Here k is in the reciprocal axes of the conventional cell.", "In r²SCAN, G₀W₀'s two edge states lie 3.20 eV apart. With bare exact exchange in place of r²SCAN's exchange and correlation they would lie 16.0 eV apart, so screening takes back 11.1 eV. The quasiparticles' weights Z are 0.73 at the top and 0.73 at the bottom.", "Convergence: 48 k-points, with the screening and the empty bands cut off at 100 eV, give an unconverged 5.20 eV between the final edge states. Extrapolating the mesh, from 24 and 48 points, changes that by 0.00 eV. The DFT code's own correction for the incomplete basis, taken from two further runs on that finer mesh, one without it and one with it and with the program's own choice of bands and screening cutoff, changes those states' separation by −0.32 eV. The numerical error is about ±0.25 eV, mostly from the basis. That error's share from the basis isn't measured for this crystal, but is taken as 40% of the correction, and at least 0.25 eV.", "The compact d levels of V converge very slowly with the basis in GW, so where they form a band edge, the gap rests on the DFT code's correction for that basis, and may be off by a few tenths of an eV. But its accuracy isn't established for V, where the error may be larger."], "on_the_method": {"caveats": ["The compact d levels of V converge very slowly with the basis in GW, so where they form a band edge, the gap rests on the DFT code's correction for that basis, and may be off by a few tenths of an eV. But its accuracy isn't established for V, where the error may be larger.", "The numerical error is about ±0.25 eV, mostly from the basis. That error's share from the basis isn't measured for this crystal, but is taken as 40% of the correction, and at least 0.25 eV."], "uncertainty_of_the_calculation": {"band gap": "0.25 eV"}}}, "run_times": {"this_calculation": ["G₀W₀@r²SCAN quasiparticle energies with their ground state, 2 runs (9 atoms, 326 bands, 100 eV screening cutoff): 31 s (24 k-points) and 61 s (48 k-points) on 4 vCPUs (Intel Xeon).", "G₀W₀@r²SCAN quasiparticle energies without the basis correction, with their ground state (9 atoms, 48 k-points, 326 bands, 100 eV screening cutoff): 40 s on 4 vCPUs (Intel Xeon).", "G₀W₀@r²SCAN quasiparticle energies with the basis correction, with their ground state (9 atoms, 48 k-points, 230 bands, 101 eV screening cutoff): 41 s on 4 vCPUs (Intel Xeon).", "r²SCAN single point with band energies (9 atoms, 100 k-points, bands at 15 k-points): 11 s on 4 vCPUs (Intel Xeon).", "Together these used 12 vCPU-minutes."]}}